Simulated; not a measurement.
{"formula": "Fe3Al", "space_group": "Fm-3m", "property": "relaxed structure and ground state", "method": {"name": "r²SCAN+rVV10", "program": "dft", "in_general": "The crystal is relaxed with density functional theory in a plane-wave PAW code, using r²SCAN+rVV10, with spin. That is r²SCAN, a meta-GGA functional, with the nonlocal rVV10 term for dispersion forces. DFT starts from a learned potential's guess (PET-MAD or PET-OMat) where that lies near the starting structure, and from the starting structure too where the guess goes far. A few collinear magnetic orders are tried wherever a moment survives, and the relaxation keeps the starting symmetry unless such an order lowers it. All this is at 0 K, for perfectly ordered crystals, without zero-point energy, spin–orbit coupling or a Hubbard U.", "caveats": ["In our tests, without rVV10, r²SCAN made most magnetic metals' net moments too large, a few by over half. A weak moment can be several times too large, and even a large one may not be real.", "r²SCAN puts the magnetic metals Cr, Fe and Co too low in energy beside many of their compounds, so one that has been made can seem unstable, most of all where that element is among its competing phases. In our tests, the formation energies of CoSb, Co₂P, Zr₂Co, HfCo₂, FeGe, FeSi and Cr₃Si lay about 0.1 to 0.2 eV per atom above measured ones, but those of Pt's alloys with Cr or Fe (CrPt₃, FePt, FePt₃ and Fe₃Pt) lay about as far below."]}, "notes": ["r²SCAN puts the magnetic metals Cr, Fe and Co too low in energy beside many of their compounds, so one that has been made can seem unstable, most of all where that element is among its competing phases. In our tests, the formation energies of CoSb, Co₂P, Zr₂Co, HfCo₂, FeGe, FeSi and Cr₃Si lay about 0.1 to 0.2 eV per atom above measured ones, but those of Pt's alloys with Cr or Fe (CrPt₃, FePt, FePt₃ and Fe₃Pt) lay about as far below.", "In our tests, without rVV10, r²SCAN made most magnetic metals' net moments too large, a few by over half. A weak moment can be several times too large, and even a large one may not be real."], "structure": {"cell": {"a": 5.767}, "sites": [["Fe", "4a", 0, 0, 0], ["Fe", "8c", 0.25, 0.25, 0.25], ["Al", "4b", 0.5, 0.5, 0.5]], "relaxed_in": "r²SCAN+rVV10", "starting_structure": "a calculated one from the Materials Project", "before_relaxation": {"space_group": "Fm-3m", "cell": {"a": 5.774}, "sites": [["Fe", "4a", 0, 0, 0], ["Fe", "8c", 0.25, 0.25, 0.25], ["Al", "4b", 0.5, 0.5, 0.5]]}}, "values": {"volume_Å3_per_atom": 11.99, "density_g_per_cm3": 6.74, "formation_energy_eV_per_atom": -0.138, "cohesive_energy_eV_per_atom": 4.77, "band_gap_eV": 0.0, "magnetic_order": "ferromagnetic", "net_spin_moment_μB_per_formula_unit": 7.38, "largest_atomic_spin_moment_μB": 2.63}, "notes_on_the_results": {"notes": ["Relaxed Fe₃Al: space group Fm-3m, 4 atoms in the primitive cell, 11.99 Å³ per atom, 6.74 g/cm³", "Neighbours: Fe1 has 8 Fe at 2.50 Å and 6 Al at 2.88 Å. Fe2 has 10 Fe (4 at 2.50 and 6 at 2.88 Å) and 4 Al at 2.50 Å. Al has 14 Fe (8 at 2.50 and 6 at 2.88 Å).", "Formation energy: −0.138 eV per atom, from ferromagnetic bcc Fe (space group Im-3m) and fcc Al (space group Fm-3m).", "Magnetism: ferromagnetic, with a net moment of 7.38 μB per formula unit (μ₀M = 1.793 T). The moments within atomic spheres, whose radii are about 0.4 of each atom's shortest bond and so grow with it, are Fe1 2.63, Fe2 2.62, Al −0.11 μB.", "This is the lowest state found from nine collinear starts. On the structure relaxed from parallel spins, rougher runs with fewer k-points give the states these energies in meV per Fe, by the share of pairs that are opposed: parallel, 0; 1/4 of Fe1–Fe2 at 2.50 Å and 1/3 of Fe2–Fe2 at 2.88 Å, +109; 1/4 of Fe1–Fe2 at 2.50 Å and half of Fe2–Fe2 at 2.88 Å, +128; all of Fe1–Fe2 at 2.50 Å and none of Fe2–Fe2 at 2.88 Å, +464. With each relaxed and with the full k-points, the best other state of this shape lies 120 meV per Fe higher. One opposed order ends in a cell of another shape, which differs from this one by a strain of up to 11%, and lies 65 meV per Fe above this state. That isn't a coupling of the spins, and isn't counted as one. An order that turns over less often, as with two layers up and two down, or unevenly, as with one spin in four, lies closer to parallel spins, at +65 meV per Fe with the full k-points, but isn't counted as the best other state. The list leaves out further states, from +164 up.", "Band gap (r²SCAN+rVV10): none, so it is a metal. The density of states at the Fermi level, averaged over about 0.1 eV, is 1.11 per eV per atom. Its spin polarisation is 70%, in favour of the minority spin."]}, "run_times": {"this_calculation": ["r²SCAN+rVV10 single point, 10 runs: from 3 s (4 atoms, 9×9×9 k-mesh, light settings) to 8 s (8 atoms, 432 k-points, spin-polarised, light settings) on 4 vCPUs (AMD EPYC), summing to 51 s.", "r²SCAN+rVV10 single point, 3 runs (spin-polarised): from 6 s (8 atoms, 864 k-points) to 14 s (16 atoms, 216 k-points, light settings) on 16 vCPUs, summing to 33 s.", "r²SCAN+rVV10 relaxation (4 atoms, 9×9×9 k-mesh, spin-polarised, 6 steps): 8 s on 4 vCPUs (AMD EPYC).", "r²SCAN+rVV10 relaxation, 5 runs (spin-polarised): from 6 s (4 atoms, 16×16×16 k-mesh, 5 steps) to 26 s (16 atoms, 210 k-points, 11 steps) on 16 vCPUs (AMD EPYC), summing to 69 s.", "r²SCAN+rVV10 single point with band energies (4 atoms, 16×16×16 k-mesh, bands at 145 k-points, spin-polarised): 9 s on 4 vCPUs (AMD EPYC).", "Together these used 32 vCPU-minutes."]}}